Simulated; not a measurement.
{"formula": "B6O", "space_group": "R-3m", "property": "self-trapping of a carrier as a small polaron", "of": {"carrier": "hole"}, "method": {"name": "r²SCAN supercell at one k-point, searched from several distortions in PBEsol, with the carrier's self-interaction avoided by taking its energy from an orbital of the distorted, neutral cell and its forces from a run with a twentieth of it", "program": "VASP 6.6.1, with our DFT code for the permittivities", "known_error": "In 34 cases in oxides and halides, of which only three were free holes, it agreed with measurement on whether a carrier traps itself."}, "notes": ["A starting distortion around a single atom was calculated for B and O.", "The remaining notes are on the crystal's structure and ground state.", "The gap in r²SCAN is typically 20 to 30% too narrow, by our tests."], "structure": {"cell": {"a": 5.372, "c": 12.28}, "sites": [["B", "18h", 0.1105, 0.8895, 0.3875], ["B", "18h", 0.1581, 0.8419, 0.1404], ["O", "6c", 0, 0, 0.1218]], "relaxed_in": "r²SCAN", "starting_structure": "a measured one from the Crystallography Open Database"}, "values": {"trapping_energy_eV": 0.0}, "ground_state": {"method": "r²SCAN", "program": "our DFT code", "energy_above_hull_meV_per_atom": 0, "magnetic_order": "none"}, "notes_on_the_results": {"notes": ["The supercell has 112 atoms, and its images lie 10.3 Å apart. In that cell, at one mean-value k-point, away from Γ, VASP relaxed eight starting distortions with PBEsol, in which none bound the hole, and then the likeliest of them with r²SCAN. In r²SCAN, at that k-point, the undistorted cell's highest filled orbital is 81% on B and 19% on O, counting only what lies within spheres about the atoms.", "No self-trapped hole was found. From the likeliest starting structure it spread too far to count as localised in both functionals, even when the forces that it exerts on the atoms were artificially increased. So the trapping energy is given as 0. A large polaron, wider than the cell, isn't ruled out."]}, "run_times": {"this_property": ["Our DFT code, r²SCAN single point (14 atoms, 108 k-points): 3 s on 4 vCPUs (AMD EPYC 9R45).", "Our DFT code, r²SCAN DFPT Γ-point phonons, permittivity and Born charges with their ground state (14 atoms, 175 k-points, further k-points of its own for the field's response): 12 s on 16 vCPUs (AMD EPYC).", "pydefect, finite-size charge corrections: 5 s on 4 vCPUs (AMD EPYC)."]}}